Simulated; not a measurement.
{"formula": "LiIrSn4", "space_group": "I4/mcm", "property": "plasma frequency and Fermi velocity", "method": {"name": "r²SCAN", "program": "The DFT code and BoltzTraP2 26.3.1", "known_error": "In our tests on 28 metals, its plasma frequencies missed the measured ones by 13% in the median and were mostly too high, most of all in the magnets Fe and FeSn, at 1.7 and 2.6 times the measured."}, "notes": ["BoltzTraP2 interpolated the bands from 3649 irreducible k-points. The sums over the Fermi surface are at 300 K, without spin–orbit coupling. The plasma frequency is Drude's, unscreened. All electrons are taken to have one mean free path λ, which isn't calculated. Correlations that make electrons heavier are left out."], "values": {"plasma_frequency_eV": 2.69, "rms_fermi_velocity_1e5_m_per_s": 5.01, "resistivity_times_mean_free_path_1e-16_ohm_m2": 40.5, "lowest_plasma_frequency_eV": 1.91, "highest_plasma_frequency_eV": 3.81, "resistivity_times_mean_free_path_along_best_axis_1e-16_ohm_m2": 21.9, "resistivity_times_mean_free_path_along_worst_axis_1e-16_ohm_m2": 70.5}, "structure": {"cell": {"a": 6.62, "c": 11.399}, "sites": [["Li", "4c", 0, 0, 0], ["Ir", "4a", 0, 0, 0.25], ["Sn", "16l", 0.1578, 0.6578, 0.135]], "relaxed_in": "r²SCAN", "starting_structure": "a measured one from the Crystallography Open Database"}, "ground_state": {"method": "r²SCAN", "program": "dft", "energy_above_hull_meV_per_atom": 0, "magnetic_order": "none"}, "notes_on_the_results": {"notes": ["The plasma frequency is 1.91 eV in the ab plane and 3.81 along c, with a root mean square of 2.69. On their own k-mesh, these sums have 0.23 states per eV and atom at the Fermi level.", "The resistivity times λ is 70.5 × 10⁻¹⁶ Ω m² in the ab plane and 21.9 along c, with a harmonic mean of 40.5."]}, "run_times": {"this_property": ["r²SCAN single point with band energies (12 atoms, 200 k-points, bands at 38 k-points): 18 s on 4 vCPUs (AMD EPYC).", "r²SCAN single point with band energies, 12 runs (12 atoms, 200 k-points): from 11 s (bands at 84 k-points) to 75 s (bands at 1,217 k-points) on 16 vCPUs (AMD EPYC), summing to 6.7 min.", "BoltzTraP2, band interpolation and Boltzmann transport, 5 runs (12 atoms, 6 bands): from 6 s (38 irreducible k-points) to 20 s (1,352 irreducible k-points) on 4 vCPUs (AMD EPYC), summing to 51 s.", "BoltzTraP2, band interpolation and Boltzmann transport (12 atoms, 6 bands, 3,649 irreducible k-points): 64 s on 32 vCPUs (Intel Xeon).", "Together these used 2.4 vCPU-hours."]}}